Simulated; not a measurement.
{"formula": "Nb2MoCu", "space_group": "P4/mmm", "property": "orbital make-up of the electronic states", "method": {"name": "r²SCAN, with Löwdin's projections of the states", "program": "our DFT code", "known_error": "In our tests on 61 crystals, our DFT code and VASP agreed within 0.05 eV on a centre and 1 point on a share nine times in ten, but another choice of orbitals often changes a share by 10 to 60% of itself, and typically moves a centre by 0.1 eV, or by 0.3 for an early metal's d and 0.7 for a metal's p."}, "notes": ["Our DFT code projects the states on free atoms' orbitals, made orthogonal by Löwdin's method, and our own script averages over energy, so counts and shares are approximate.", "A shell's centre is the mean energy of the middle 80% of its filled states, over all its element's atoms, and its marks are the means around their 10% and 90% points. Its count includes its share of the bonds, so a formally empty shell has one too.", "Energies are from the Fermi level, and states are counted down to −12 eV, or −17 for Nb 4d and Mo 4d. A shell may have gaps between its marks, so its centre is a mean and needn't be a level. Weight in a distant band can pull a mark far out, and the centre too.", "Densities of states are of both spins, and are converged to about 5%, except beside narrow peaks and in dips. Those at the Fermi level are averaged over about 0.1 eV, so beside a steep edge they take in its tail.", "The rest of the states lies in shells that aren't named, such as most elements' outer s, or in no orbital, as between the atoms. Most metals' empty p shells aren't projected on, so their neighbours' counts and shares take in part of that weight."], "values": {"filled_shells": {"Nb 4d": {"electrons_per_atom": 4.3, "centre_eV": -2.27, "lower_mark_eV": -4.4, "upper_mark_eV": -0.4}, "Mo 4d": {"electrons_per_atom": 5.3, "centre_eV": -2.27, "lower_mark_eV": -4.1, "upper_mark_eV": -0.8}, "Cu 3d": {"electrons_per_atom": 9.6, "centre_eV": -3.37, "lower_mark_eV": -4.1, "upper_mark_eV": -2.0}}, "states_at_the_fermi_level_per_eV_per_atom": 0.9, "mean_states_per_eV_per_atom_in_ranges_from_the_fermi_level": {"−1.5 to 0 eV": 0.91, "−0.3 to 0 eV": 0.88, "0 to 0.3 eV": 0.64, "0 to 1.5 eV": 0.68}, "shares_at_the_fermi_level_percent": {"Nb 4d": 63, "Mo 4d": 14, "Cu 3d": 7, "the rest": 16}, "states_at_the_fermi_level_per_eV_per_atom_of_its_element": {"Nb 4d": 1.14, "Mo 4d": 0.49, "Cu 3d": 0.26}}, "structure": {"cell": {"a": 3.258, "c": 5.982}, "sites": [["Nb", "2g", 0, 0, 0.252], ["Mo", "1c", 0.5, 0.5, 0], ["Cu", "1d", 0.5, 0.5, 0.5]], "relaxed_in": "r²SCAN", "starting_structure": "a calculated one from the Alexandria database"}, "ground_state": {"method": "r²SCAN", "program": "our DFT code", "energy_above_hull_meV_per_atom": 88, "magnetic_order": "none"}, "notes_on_the_results": {"notes": ["Within 1.5 eV of the Fermi level the density of states, per eV and atom and averaged over about 0.1 eV, is highest (1.26) at the lower end of that range. Within 1.5 eV of the Fermi level it is lowest (0.38) at +0.35 eV."]}, "run_times": {"this_property": ["Our DFT code, r²SCAN single point with density of states (4 atoms, 726 k-points, 4,400-point k-mesh for the density of states): 16 s on 4 vCPUs (AMD EPYC)."]}}